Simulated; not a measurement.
{"formula": "MgZn3Al3", "space_group": "P6_3/m", "property": "orbital make-up of the electronic states", "method": {"name": "r²SCAN, with Löwdin's projections of the states", "program": "our DFT code", "known_error": "In our tests on 61 crystals, our DFT code and VASP agreed within 0.05 eV on a centre and 1 point on a share nine times in ten, but another choice of orbitals often changes a share by 10 to 60% of itself, and typically moves a centre by 0.1 eV, or by 0.3 for an early metal's d and 0.7 for a metal's p."}, "notes": ["Our DFT code projects the states on free atoms' orbitals, made orthogonal by Löwdin's method, and our own script averages over energy, so counts and shares are approximate.", "A shell's centre is the mean energy of the middle 80% of its filled states, over all its element's atoms, and its marks are the means around their 10% and 90% points. Its count includes its share of the bonds, so a formally empty shell has one too.", "In our tests against measurement (in arXiv:1505.05245 and arXiv:2007.11150), r²SCAN put the d states of Zn and Cd 1.6 to 3.2 eV too high.", "Energies are from the Fermi level, and states are counted down to −17 eV. A shell may have gaps between its marks, so its centre is a mean and needn't be a level. Weight in a distant band can pull a mark far out, and the centre too.", "Densities of states are of both spins, and are converged to about 5%, except beside narrow peaks and in dips. Those at the Fermi level are averaged over about 0.1 eV, so beside a steep edge they take in its tail."], "caution": "Some of these results are doubtful; see the notes after them.", "structure": {"cell": {"a": 7.688, "c": 4.41}, "sites": [["Mg", "2c", "1/3", "2/3", 0.25], ["Zn", "6h", 0.4829, 0.0897, 0.25], ["Al", "6h", 0.2222, 0.2189, 0.25]], "relaxed_in": "r²SCAN", "starting_structure": "a calculated one from the Alexandria database"}, "values": {"filled_shells": {"Zn 3d": {"electrons_per_atom": 10.0, "centre_eV": -7.99, "lower_mark_eV": -8.3, "upper_mark_eV": -7.6}, "Al 3p": {"electrons_per_atom": 2.6, "centre_eV": -4.36, "lower_mark_eV": -8.6, "upper_mark_eV": -0.9}}, "states_at_the_fermi_level_per_eV_per_atom": 0.37, "mean_states_per_eV_per_atom_in_ranges_from_the_fermi_level": {"−1.5 to 0 eV": 0.31, "−0.3 to 0 eV": 0.32, "0 to 0.3 eV": 0.35, "0 to 1.5 eV": 0.34}, "shares_at_the_fermi_level_percent": {"Al 3p": 37, "Zn 3d": 1, "the rest": 61}, "states_at_the_fermi_level_per_eV_per_atom_of_its_element": {"Zn 3d": 0.012, "Al 3p": 0.32}}, "ground_state": {"method": "r²SCAN", "program": "our DFT code", "energy_above_hull_meV_per_atom": 108, "magnetic_order": "none"}, "notes_on_the_results": {"notes": ["Within 1.5 eV of the Fermi level the density of states, per eV and atom and averaged over about 0.1 eV, is highest (0.38) at +0.05 eV. Within 1.5 eV of the Fermi level it is lowest (0.29) at −1.35 eV.", "The rest of the states lies in shells that aren't named, such as most elements' outer s, or in no orbital, as between the atoms. At the Fermi level it is so large that the named shells are a poor description. Most metals' empty p shells aren't projected on, so their neighbours' counts and shares take in part of that weight."]}, "run_times": {"this_property": ["Our DFT code, r²SCAN single point with density of states (14 atoms, 288 k-points, 1,500-point k-mesh for the density of states): 18 s on 16 vCPUs (AMD EPYC)."]}}